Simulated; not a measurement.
{"formula": "Gd2CoGe2", "space_group": "C2/m", "property": "surface energy and work function", "of": {"face": "(1 0 0)", "termination": "half a plane of Gd2Ge2, with Ge at 1.44 Å beneath it as cut"}, "method": {"name": "r²SCAN on a slab", "program": "dft", "known_error": "In our r²SCAN tests on four faces of Fe and Ni, work functions were 0.25 to 1.0 eV too low, and Fe's mean surface energy matched measurement; other magnets' are untested."}, "notes": ["The slab was started in the crystal's magnetic order, and no other was tried at the face.", "The surface stress is rough: in our test on one face of a metal, it went from 0.8 to 1.9 N/m with the mesh and the thickness.", "The moments are sizes, for each element's outermost atoms, however deep those lie. Each is within a sphere whose radius is about 0.4 of its atom's shortest bond, so a change in that bond at the face changes the value by that alone.", "The cut leaves half of one plane on each side, and a face that ends in a whole plane can have very different values.", "The cut breaks 23.0 Gd–Ge (3.06 to 3.18 Å), 13.8 Gd–Gd (3.49 to 3.72 Å), 4.6 Gd–Co (3.30 Å) and 2.3 Ge–Ge (2.71 Å) bonds per nm², for the two new faces together.", "The slab is bare and stoichiometric. A learned potential (PET-OMat, with Tb for Gd) chose its cut and starting positions, from which r²SCAN relaxed it, with its middle held. A reconstruction may have been missed, and no other thickness was tried.", "The remaining notes are on the crystal's structure and ground state.", "r²SCAN puts the magnetic metals Cr, Fe and Co too low in energy beside many of their compounds, so one that has been made can seem unstable, most of all where that element is among its competing phases.", "r²SCAN can give a metal moments that are too large, or that the real one lacks, and can choose the wrong order."], "values": {"surface_energy_J_per_m2": 1.31, "work_function_eV": 3.39, "tensile_surface_stress_averaged_over_directions_N_per_m": 0.6, "outer_atoms_move_out_from_slab_middle_A": {"Gd": -0.12, "Ge": -0.2}, "moment_within_spheres_of_topmost_atoms_μB": {"Gd": 7.06, "Co": 1.55}, "their_moment_within_spheres_in_the_crystal_μB": {"Gd": 7.11, "Co": 1.41}}, "structure": {"cell": {"a": 10.717, "b": 4.218, "c": 10.326, "beta": 119.03}, "sites": [["Gd", "4i", 0.0038, 0, 0.3285], ["Gd", "4i", 0.1859, 0, 0.1002], ["Co", "4i", 0.2777, 0, 0.6206], ["Ge", "4i", 0.3466, 0, 0.4285], ["Ge", "4i", 0.4953, 0, 0.1285]], "relaxed_in": "r²SCAN", "starting_structure": "a calculated one from the Open Quantum Materials Database", "slab": {"atoms": 60, "thickness_A": 14.1, "surface_cell": {"a": 4.22, "b": 20.65, "gamma": 90.0}}}, "ground_state": {"method": "r²SCAN", "program": "dft", "energy_above_hull_meV_per_atom": 2, "magnetic_order": "antiferromagnetic"}, "run_times": {"this_property": ["The learned potential PET-OMat, first guess at the structure, which DFT may not use (20 atoms): 6 s on 4 vCPUs (AMD EPYC).", "The learned potential PET-OMat, screening and relaxations of candidate slabs, 3 runs (at most 96 atoms): from 45 s (1 face) to 3.9 min (12 faces) on 16 vCPUs, summing to 6.0 min.", "r²SCAN relaxation in a fixed cell, 3 runs (spin-polarised, cell with vacuum): from 2.2 min (20 atoms, 81 k-points, 6 steps) to 3.4 min (60 atoms, 18 k-points, 6 steps) on 16 vCPUs (Intel Xeon), summing to 9.0 min.", "r²SCAN single point, 6 runs (spin-polarised): from 1.8 min (40 atoms, 39 k-points, cell with vacuum) to 6.1 min (60 atoms, 39 k-points, cell with vacuum) on 16 vCPUs (Intel Xeon), summing to 21 min.", "Together these used 9.5 vCPU-hours.", "These runs were for 3 cuts of its faces together."]}}